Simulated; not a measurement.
{"formula": "Sr2CuAu3Sb4", "space_group": "P-4m2", "property": "electric field gradients and quadrupole couplings", "method": {"name": "r²SCAN+rVV10", "program": "dft", "known_error": "These runs use's own PAW data, which differ from the ground state's."}, "notes": ["The gradients are for atoms at rest. Vzz is the tensor's principal value of largest size. A coupling is the size of eQVzz/h, for the isotope's tabulated quadrupole moment Q (Stone, IAEA, INDC(NDS)-0833, 2021). A site's number counts its element's sites in the structure's order.", "Spin–orbit coupling is left out, which can move the gradients at and beside Au and Sb. In our tests it moved some heavy elements' by next to nothing, and Bi's in Bi₂Se₃ by over half."], "caution": "Some of these results are doubtful; see the notes after them.", "structure": {"cell": {"a": 4.637, "c": 11.489}, "sites": [["Sr", "2g", 0, 0.5, 0.2354], ["Cu", "1a", 0, 0, 0], ["Au", "1b", 0.5, 0.5, 0], ["Au", "2g", 0, 0.5, 0.6448], ["Sb", "1c", 0.5, 0.5, 0.5], ["Sb", "1d", 0, 0, 0.5], ["Sb", "2g", 0, 0.5, 0.8747]], "relaxed_in": "r²SCAN+rVV10", "starting_structure": "a calculated one from the Alexandria database"}, "values": {"sites": {"Sr": {"Vzz_1e21_V_per_m2": 1.42, "asymmetry": 0.09, "isotope": "87Sr", "quadrupole_coupling_size_MHz": 10.4, "highest_NQR_line_MHz": 1.74}, "Cu": {"Vzz_1e21_V_per_m2": -1.11, "asymmetry": 0.0, "isotope": "63Cu", "quadrupole_coupling_size_MHz": 5.92, "highest_NQR_line_MHz": 2.96}, "Au1": {"Vzz_1e21_V_per_m2": -7.11, "asymmetry": 0.0, "Vzz_axis": "along c", "isotope": "197Au", "quadrupole_coupling_size_MHz": 94.1, "highest_NQR_line_MHz": 47.0}, "Au2": {"Vzz_1e21_V_per_m2": -14.7, "asymmetry": 0.0, "Vzz_axis": "along c (towards a neighbouring Sb)", "isotope": "197Au", "quadrupole_coupling_size_MHz": 195, "highest_NQR_line_MHz": 97.3}, "Sb1": {"Vzz_1e21_V_per_m2": -20.9, "asymmetry": 0.0, "isotope": "121Sb", "quadrupole_coupling_size_MHz": 274, "highest_NQR_line_MHz": 82.3}, "Sb2": {"Vzz_1e21_V_per_m2": -21.0, "asymmetry": 0.0, "isotope": "121Sb", "quadrupole_coupling_size_MHz": 276, "highest_NQR_line_MHz": 82.7}, "Sb3": {"Vzz_1e21_V_per_m2": -9.27, "asymmetry": 0.25, "isotope": "121Sb", "quadrupole_coupling_size_MHz": 122, "highest_NQR_line_MHz": 36.1}}}, "ground_state": {"method": "r²SCAN+rVV10", "program": "dft", "energy_above_hull_meV_per_atom": 78, "magnetic_order": "none"}, "notes_on_the_results": {"notes": ["By Löwdin's projections in the DFT code, Au1's d orbitals hold 9.70 electrons, and dxy + dx²−y² − (dxz + dyz)/2 − dz² is +0.02, with z along the axis of Vzz; Au2's d orbitals hold 9.66 electrons, and dxy + dx²−y² − (dxz + dyz)/2 − dz² is +0.02, with z along the axis of Vzz. These counts move charge from anions to cations, so they compare only between sites with like neighbours, and to about 0.03 electron. A positive imbalance makes Vzz more positive, but uneven p orbitals, which aren't counted, often outweigh it.", "The gradient at Au1 and Au2 is less sure than the known error says. Those of linear gold(I) were 11 to 38% too small, and those of square-planar gold(III) up to 1.9 mm/s off, most of all where the measured one is near zero.", "At Sr, Cu, Sb1, Sb2 and Sb3, a coarser mesh of k-points may change the gradient by up to a quarter, or by 0.04 × 10²¹ V/m² where it is small."]}, "run_times": {"this_property": ["r²SCAN+rVV10 single point with electric field gradients (10 atoms, 1,620 k-points): 2.4 min on 4 vCPUs (Intel Xeon).", "r²SCAN+rVV10 single point with electric field gradients on a coarser k-mesh as a check (10 atoms, 768 k-points): 59 s on 4 vCPUs (Intel Xeon).", "r²SCAN+rVV10 single point (10 atoms, 384 k-points): 55 s on 4 vCPUs (AMD EPYC).", "Together these used 17 vCPU-minutes."]}}